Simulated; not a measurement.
{"formula": "Sc3Mg2Ru", "space_group": "Cmmm", "property": "relaxed structure and formation energy", "method": {"name": "r²SCAN", "program": "dft", "known_error": "On alloys and other crystals with few anions or none in our tests, it missed measured formation enthalpies by 0.05 eV per atom and volumes by 1.5% on average. Its competing phases and elements may have used any of our builds. Put on one zero, their energies agreed within 0.13 meV per atom in nine of ten, but about one magnetic run in fifty ended in another state."}, "notes": ["A learned potential took the relaxation's first steps, and DFT finished it. No distortion of lower symmetry was looked for, except any that an order of spins or orbitals brings, so the crystal may be unstable against one.", "The hull is built from a list of measured and predicted phases of these elements, in the same method. Most of those were relaxed by a learned potential and then loosely by DFT, which in a few left the potential's cell as it was.", "In our tests the cohesive energies of 22 transition metals missed by 0.4 eV per atom on average, and a compound carries its elements' errors in proportion.", "The states at the Fermi level are averaged over about 0.1 eV.", "A label such as Sc1 counts that element's sites, in the structure's order.", "The formation energy is relative to hcp Sc (ferromagnetic in r²SCAN, unlike the real metal; the moments lower that metal by about 40 meV per Sc atom), hcp Mg and hcp Ru."], "structure": {"cell": {"a": 4.727, "b": 14.004, "c": 7.557}, "sites": [["Sc", "4k", 0, 0, 0.2855], ["Sc", "8n", 0, 0.3248, 0.2952], ["Mg", "2b", 0.5, 0, 0], ["Mg", "2c", 0.5, 0, 0.5], ["Mg", "4i", 0, 0.1658, 0], ["Ru", "4j", 0, 0.1623, 0.5]], "relaxed_in": "r²SCAN", "before_relaxation": {"source": "a calculated one from the Alexandria database", "space_group": "Cmmm", "cell": {"a": 4.723, "b": 14.038, "c": 7.565}, "sites": [["Sc", "4k", 0, 0, 0.2838], ["Sc", "8n", 0, 0.325, 0.2941], ["Mg", "2b", 0.5, 0, 0], ["Mg", "2c", 0.5, 0, 0.5], ["Mg", "4i", 0, 0.166, 0], ["Ru", "4j", 0, 0.1618, 0.5]]}}, "values": {"formation_energy_eV_per_atom": -0.287, "energy_above_hull_meV_per_atom": 10, "cohesive_energy_eV_per_atom": 3.92, "band_gap_eV": 0.0, "states_at_fermi_level_per_eV_per_atom": 0.38, "unenhanced_sommerfeld_coefficient_mJ_per_K2_per_mol_of_atoms": 0.9, "density_g_per_cm3": 3.78, "volume_Å3_per_atom": 20.85, "magnetic_order": "none", "dimensions_of_bonding": 3, "is_polar": false, "nearest_neighbours_Å": {"Sc–Ru": 2.75, "Sc–Mg": 2.87}, "neighbours": {"Sc1": "2 Ru at 2.79 Å, 6 Mg (2 at 2.87, 2 at 3.17 and 2 at 3.20 Å) and 5 Sc (1 at 3.24 and 4 at 3.41 Å)", "Sc2": "3 Ru (1 at 2.75 and 2 at 2.83 Å), 5 Mg at 2.90 to 3.32 Å and 5 Sc (1 at 3.10, 2 at 3.16 and 2 at 3.41 Å)", "Mg1": "8 Sc (4 at 3.20 and 4 at 3.32 Å) and 4 Mg at 3.31 Å", "Mg2": "8 Sc (4 at 2.87 and 4 at 2.90 Å) and 4 Ru at 3.28 Å", "Mg3": "8 Sc (2 at 3.15, 2 at 3.17 and 4 at 3.25 Å) and 4 Mg (2 at 3.31 and 2 at 3.34 Å)", "Ru": "8 Sc (2 at 2.75, 2 at 2.79 and 4 at 2.83 Å) and 2 Mg at 3.28 Å"}, "shortest_distances_of_other_pairs_Å": {"Ru–Ru": 3.41}, "lowest_mixture_of_other_formulas": [{"formula": "Sc2MgRu", "space_group": "P4/mmm", "share_of_atoms": 0.667, "formation_energy_eV_per_atom": -0.425, "structure_is_from": "the Materials Project"}, {"formula": "ScMg", "space_group": "Pm-3m", "share_of_atoms": 0.333, "formation_energy_eV_per_atom": -0.039, "structure_is_from": "the Materials Project"}], "energy_above_that_mixture_meV_per_atom": 10}, "notes_on_the_results": {"notes": ["Another structure of this formula, one from Alexandria in space group P4/mmm, lies 9 meV per atom below the crystal. That structure has a formation energy of −0.296 eV per atom and 21.3 Å³ per atom, and is listed with 6 atoms in its primitive cell. On its own mesh of k-points, that structure's gap is zero in r²SCAN.", "No lower state came from starting with parallel spins."]}, "run_times": {"relaxation_and_ground_state": ["The learned potential PET-MAD, first guess at the structure, which DFT may not use (12 atoms): 12 s on 4 vCPUs (AMD EPYC).", "r²SCAN single point, 4 runs (12 atoms): from 12 s (144 k-points, light settings) to 25 s (144 k-points, spin-polarised, light settings) on 4 vCPUs (AMD EPYC), summing to 80 s.", "r²SCAN single point (12 atoms, 384 k-points): 13 s on 16 vCPUs (AMD EPYC).", "r²SCAN relaxation (12 atoms, 144 k-points, 6 steps): 13 s on 16 vCPUs (AMD EPYC).", "r²SCAN single point with band energies (12 atoms, 192 k-points, bands at 190 k-points): 18 s on 16 vCPUs (AMD EPYC).", "Together these used 18 vCPU-minutes."]}}